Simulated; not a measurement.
{"formula": "Cu2NiF9", "space_group": "C2", "property": "surface energy and band edges", "of": {"face": "(0 0 1)", "termination": "half a plane of F, with Cu at 1.07 Å, 3 F at 2.16 Å and Ni at 3.25 Å beneath it as cut"}, "method": {"name": "r²SCAN+U (U = 2.4 eV on Ni) on a slab", "program": "dft"}, "notes": ["The cut leaves half of one plane on each side, and a face that ends in a whole plane can have very different values.", "The cut breaks 12.5 Cu–F (1.86 to 1.87 Å) bonds per nm², for the two new faces together.", "In the slab, the orbitals that have a U started from the crystal's own filling. The free atoms were slightly shaken. The outer ions' other fillings weren't searched, and one may lie lower.", "The slab is bare and stoichiometric. A learned potential (PET-OMat) chose its cut and starting positions, from which r²SCAN+U relaxed it, with its middle held.", "The remaining notes are on the crystal's structure and ground state.", "The crystal's structure is within 0.1 Å of space group P321.", "r²SCAN+U can choose the wrong magnetic order, or give one to a crystal that really has none.", "With a U, an order of the d orbitals can distort a crystal far more than it really does."], "caution": "Some of these results are doubtful; see the notes after them.", "values": {"surface_energy_J_per_m2": null, "ionisation_energy_eV": null, "electron_affinity_eV": null}, "structure": {"cell": {"a": 9.141, "b": 5.261, "c": 6.495, "beta": 90.28}, "sites": [["Cu", "4c", 0.1671, 0, 0.665], ["Ni", "2a", 0, 0.4992, 0], ["F", "2b", 0, 0.9777, 0.5], ["F", "4c", 0.0801, 0.2425, 0.8347], ["F", "4c", 0.0934, 0.7423, 0.8323], ["F", "4c", 0.1633, 0.5143, 0.1708], ["F", "4c", 0.2379, 0.2637, 0.5012]], "relaxed_in": "r²SCAN+U (U = 2.4 eV on Ni)", "starting_structure": "a calculated one, made by putting other elements into a structure from the Materials Project or the Crystallography Open Database and relaxing it with the learned potential PET-OMat", "slab": {"atoms": 48, "thickness_A": 13.0, "surface_cell": {"a": 5.26, "b": 9.14, "gamma": 90.0}}}, "ground_state": {"method": "r²SCAN+U", "program": "dft", "energy_above_hull_meV_per_atom": 58, "magnetic_order": "antiferromagnetic"}, "notes_on_the_results": {"notes": ["The slab, or the cell that it's set against, may not have kept the crystal's state of spins and orbitals, since the slab has under a quarter of that cell's gap. So its figures are unreliable, and none is given as a value.", "The remaining notes are on the crystal's structure and ground state.", "The crystal's relaxation began in space group P321 with 12 atoms in the primitive cell, and didn't keep that symmetry.", "The crystal has moments on Cu, which has no U, and in our tests on such compounds the gap in r²SCAN+U was typically a third of HSE06's."], "on_the_method": {"known_error": "None applies, since it gives no value."}}, "run_times": {"this_property": ["The learned potential PET-OMat, first guess at the structure, which DFT may not use (24 atoms): 10 s on 4 vCPUs (AMD EPYC).", "The learned potential PET-OMat, screening and relaxations of candidate slabs, 4 runs (at most 96 atoms): from 2.2 min (1 face) to 17 min (13 faces) on 16 vCPUs, summing to 28 min.", "r²SCAN+U relaxation in a fixed cell, 7 runs (spin-polarised): from 69 s (24 atoms, 48 k-points, 7 steps) to 8.2 min (72 atoms, 8 k-points, cell with vacuum, 8 steps) on 16 vCPUs, summing to 30 min.", "r²SCAN+U single point, 8 runs (spin-polarised): from 13 s (24 atoms, 48 k-points) to 19 min (120 atoms, 8 k-points, cell with vacuum) on 16 vCPUs, summing to 37 min.", "r²SCAN+U single point with band energies (24 atoms, 30 k-points, bands at 1 k-point, spin-polarised): 26 s on 4 vCPUs (AMD EPYC).", "HSE06 single point with band energies (24 atoms, 30 k-points, bands at 8 k-points, spin-polarised): 3.0 min on 16 vCPUs (AMD EPYC).", "Together these used 26 vCPU-hours.", "These runs were for 3 cuts of its faces together."]}}